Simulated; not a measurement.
{"formula": "K3Mn2Br8", "space_group": "R-3m", "property": "plasma frequency and Fermi velocity", "method": {"name": "r²SCAN+U+rVV10 (U = 1.7 eV on Mn)", "program": "The DFT code and BoltzTraP2 26.3.1", "known_error": "In our tests on 28 metals, its plasma frequencies missed the measured ones by 13% in the median and were mostly too high, most of all in the magnets Fe and FeSn, at 1.7 and 2.6 times the measured."}, "notes": ["BoltzTraP2 interpolated the bands from 165 irreducible k-points. The sums over the Fermi surface are at 300 K, without spin–orbit coupling. The plasma frequency is Drude's, unscreened. All electrons are taken to have one mean free path λ, which isn't calculated. Correlations that make electrons heavier are left out.", "These figures depend on the U, and this method can leave a real Mott insulator metallic.", "These are the figures of the magnetic order that is given, and can change much with that order.", "The remaining notes are on the crystal's structure and ground state.", "r²SCAN+U+rVV10 can choose the wrong magnetic order, or give one to a crystal that really has none."], "caution": "Some of these results are doubtful; see the notes after them.", "structure": {"cell": {"a": 7.358, "c": 27.759}, "sites": [["K", "3a", 0, 0, 0], ["K", "6c", 0, 0, 0.2021], ["Mn", "6c", 0, 0, 0.4024], ["Br", "6c", 0, 0, 0.3145], ["Br", "18h", 0.157, 0.843, 0.1038]], "relaxed_in": "r²SCAN+U+rVV10 (U = 1.7 eV on Mn)", "starting_structure": "a calculated one from the Alexandria database"}, "values": {"plasma_frequency_eV": 1.1, "rms_fermi_velocity_1e5_m_per_s": 1.51, "resistivity_times_mean_free_path_1e-16_ohm_m2": 71.3, "lowest_plasma_frequency_eV": 0.13, "highest_plasma_frequency_eV": 1.34, "resistivity_times_mean_free_path_along_best_axis_1e-16_ohm_m2": 47.9, "resistivity_times_mean_free_path_along_worst_axis_1e-16_ohm_m2": null, "spin_polarisation_of_current_percent": 100}, "ground_state": {"method": "r²SCAN+U+rVV10", "program": "dft", "energy_above_hull_meV_per_atom": 106, "magnetic_order": "ferromagnetic", "kind_of_order_is_decided_in_this_method": false}, "notes_on_the_results": {"notes": ["The plasma frequency is 1.34 eV in the ab plane and 0.13 along c, with a root mean square of 1.10.", "The resistivity times λ is 47.9 × 10⁻¹⁶ Ω m² in the ab plane and 3000 along c, with a harmonic mean of 71.3. A product of over 999 isn't given as a value, since it is only rough, and the k-mesh's noise can make it far too low.", "The mean plasma frequency is 1.10 eV for the majority spin and 0.00 eV for the minority spin, which add in squares. In these sums the two spins have 0.67 and 0.00 states per eV and atom. With one relaxation time, the current's spin polarisation is 100%, in favour of the majority spin.", "A plasma frequency under 0.2 eV may be mostly the k-mesh's noise.", "The remaining notes are on the crystal's structure and ground state.", "The magnetic order is undecided, since the lowest states are too close to rank with confidence.", "The Mn ions lie on a symmetry axis and, by a rough count from the net moment, may have their d level partly filled. Uniform strains that split it led to no clearly lower state, but no run started from a Jahn–Teller distortion that alternates from ion to ion. So r²SCAN+U+rVV10 could have missed a gap that needs such a distortion, or an order of the orbitals or charges.", "The crystal comes out as a metal with its U, which suits insulators: a U favours moments, and an order of charges or orbitals that would open a gap can be missed."]}, "run_times": {"this_property": ["r²SCAN+U+rVV10 single point with band energies, 5 runs (13 atoms, 245 k-points, spin-polarised): from 27 s (bands at 72 k-points) to 2.4 min (bands at 320 k-points) on 16 vCPUs (Intel Xeon), summing to 6.0 min.", "BoltzTraP2, band interpolation and Boltzmann transport, 3 runs (13 atoms, 5 bands): from 2 s (28 irreducible k-points) to 3 s (72 irreducible k-points) on 4 vCPUs (AMD EPYC), summing to 7 s.", "Together these used 97 vCPU-minutes."]}}